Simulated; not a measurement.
{"formula": "C16H12ClFO2S", "space_group": "P-1", "property": "spin–orbit splittings at the band edges", "method": {"name": "r²SCAN with spin–orbit coupling", "program": "dft", "known_error": "In our tests on 11 semiconductors with no atom heavier than tellurium, r²SCAN's split-off energies were typically 5% under the measured ones (in Carrier and Wei, arXiv:cond-mat/0403409), while its gaps are usually too narrow, and its spin splittings have had only one test against measurement (Sakano et al., arXiv:1205.3005)."}, "notes": ["The bands, and so the gap, were made self-consistent with spin–orbit coupling, with no atom moved.", "The crystal has an inversion, which with time reversal keeps every level twofold, so no band's spins are split.", "Coordinates of k are in the reciprocal axes of the conventional cell.", "The remaining notes are on the crystal's structure and ground state.", "In a crystal of molecules, the gap in r²SCAN+rVV10 was typically 35 to 45% narrower than by G₀W₀ in our tests."], "values": {"r²SCAN_gap_without_the_coupling_eV": 2.77, "r²SCAN_gap_with_the_coupling_eV": 2.77, "valence_top_at": "zone-boundary point k = (−0.5, 0.5, 0.5)", "conduction_bottom_at": "Γ", "valence_spin_splitting_meV": 0, "valence_spin_splitting_coefficient_α_eV_Å": 0, "conduction_spin_splitting_meV": 0, "conduction_spin_splitting_coefficient_α_eV_Å": 0}, "structure": {"cell": {"a": 7.192, "b": 9.306, "c": 10.618, "alpha": 101.02, "beta": 100.99, "gamma": 105.22}, "sites": [["C", "2i", 0.0939, 0.3621, 0.4019], ["C", "2i", 0.1566, 0.7078, 0.2845], ["C", "2i", 0.1783, 0.6811, 0.1556], ["C", "2i", 0.216, 0.8594, 0.356], ["C", "2i", 0.2153, 0.1146, 0.8633], ["C", "2i", 0.2244, 0.0479, 0.7373], ["C", "2i", 0.235, 0.3392, 0.3159], ["C", "2i", 0.2562, 0.805, 0.1044], ["C", "2i", 0.2676, 0.2732, 0.9042], ["C", "2i", 0.2803, 0.1396, 0.6516], ["C", "2i", 0.2821, 0.0668, 0.5187], ["C", "2i", 0.2968, 0.9844, 0.3068], ["C", "2i", 0.3184, 0.9575, 0.1771], ["C", "2i", 0.3285, 0.3681, 0.8245], ["C", "2i", 0.3318, 0.2999, 0.6975], ["C", "2i", 0.3393, 0.118, 0.4142], ["H", "2i", 0.0441, 0.6317, 0.6577], ["H", "2i", 0.0517, 0.2658, 0.4463], ["H", "2i", 0.0934, 0.6146, 0.3262], ["H", "2i", 0.1357, 0.5646, 0.0945], ["H", "2i", 0.1604, 0.4675, 0.4819], ["H", "2i", 0.1676, 0.2411, 0.2292], ["H", "2i", 0.1708, 0.0448, 0.9297], ["H", "2i", 0.1919, 0.9244, 0.7058], ["H", "2i", 0.2958, 0.4415, 0.2823], ["H", "2i", 0.3669, 0.4919, 0.8593], ["H", "2i", 0.3731, 0.3736, 0.6334], ["H", "2i", 0.3855, 0.0506, 0.1366], ["O", "2i", 0.206, 0.9091, 0.4831], ["O", "2i", 0.4087, 0.6989, 0.6811], ["S", "2i", 0.4556, 0.3085, 0.4091], ["Cl", "2i", 0.2792, 0.7648, 0.942], ["F", "2i", 0.2571, 0.3377, 0.0267]], "relaxed_in": "r²SCAN+rVV10", "starting_structure": "a measured one from the Crystallography Open Database"}, "ground_state": {"method": "r²SCAN+rVV10", "program": "dft", "energy_above_hull_meV_per_atom": 248, "magnetic_order": "none"}, "notes_on_the_results": {"notes": ["Without the coupling, neither edge is a threefold level that lies clear of the other bands, so no split-off energy is given.", "The remaining notes are on the crystal's structure and ground state.", "Its volume ends 5% smaller than in the measured structure from which it began. The calculation leaves out thermal and zero-point expansion."]}, "run_times": {"this_property": ["r²SCAN single point, 2 runs (66 atoms): 6 s (18 k-points) and 17 s (72 k-points) on 16 vCPUs (AMD EPYC).", "r²SCAN single point with band energies, 2 runs (66 atoms, 18 k-points): 24 s (bands at 29 k-points) and 52 s (bands at 86 k-points) on 16 vCPUs (Intel Xeon).", "r²SCAN+SOC single point with band energies (66 atoms, 18 k-points, with a search for the band edges over many further k-points): 26 s on 16 vCPUs (Intel Xeon).", "Together these used 33 vCPU-minutes."]}}